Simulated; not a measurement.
{"formula": "Fe3O2(BO3)", "space_group": "Pbam", "property": "relaxed structure and formation energy", "method": {"name": "r²SCAN+U (U = 2.5 eV on Fe)", "program": "dft", "known_error": "On oxides and halides with a U in our tests, it missed measured formation enthalpies by 0.03 eV per atom and volumes by 1% on average. Its competing phases and elements may have used any of our builds. Put on one zero, their energies agreed within 0.13 meV per atom in nine of ten, but about one magnetic run in fifty ended in another state."}, "notes": ["A learned potential took the relaxation's first steps, and DFT finished it. No distortion of lower symmetry was looked for, except any that an order of spins or orbitals brings, so the crystal may be unstable against one.", "The hull is built from a list of measured and predicted phases of these elements, in the same method. Most of those were relaxed by a learned potential and then loosely by DFT, which in a few left the potential's cell as it was.", "The energies of the metals with a U, and of O₂, F₂ and Cl₂, each have a shift that is fitted to measured formation enthalpies.", "A label such as Fe1 counts that element's sites, in the structure's order.", "The formation energy is relative to Fe's fitted energy, α-rhombohedral B and O₂'s fitted energy.", "Its gap is called direct or indirect in the zone of the magnetic cell, which is twice as large as the crystal's primitive cell and folds its bands.", "In our tests on oxides, the gap in r²SCAN with a U missed measured ones by 0.5 eV on average, and was about as often too wide as too narrow.", "r²SCAN+U can choose the wrong magnetic order, or give one to a crystal that really has none."], "caution": "Some of these results are doubtful; see the notes after them.", "structure": {"cell": {"a": 9.513, "b": 12.316, "c": 3.08}, "sites": [["Fe", "2a", 0, 0, 0], ["Fe", "2d", 0, 0.5, 0.5], ["Fe", "4g", 0.2444, 0.387, 0], ["Fe", "4h", -0.0018, 0.2261, 0.5], ["B", "4g", 0.2349, 0.638, 0], ["O", "4g", 0.1209, 0.1383, 0], ["O", "4g", 0.1598, 0.542, 0], ["O", "4g", 0.1628, 0.7352, 0], ["O", "4h", 0.1174, 0.918, 0.5], ["O", "4h", 0.1105, 0.3595, 0.5]], "relaxed_in": "r²SCAN+U (U = 2.5 eV on Fe)", "before_relaxation": {"source": "a measured one from the Crystallography Open Database", "space_group": "Pbam", "cell": {"a": 9.463, "b": 12.305, "c": 3.073}, "sites": [["Fe", "2a", 0, 0, 0], ["Fe", "2d", 0, 0.5, 0.5], ["Fe", "4g", 0.2443, 0.3877, 0], ["Fe", "4h", 0.0004, 0.2258, 0.5], ["B", "4g", 0.2317, 0.6392, 0], ["O", "4g", 0.1227, 0.1382, 0], ["O", "4g", 0.1569, 0.5422, 0], ["O", "4g", 0.1598, 0.7365, 0], ["O", "4h", 0.1124, 0.9213, 0.5], ["O", "4h", 0.1129, 0.3591, 0.5]]}}, "values": {"formation_energy_eV_per_atom": -1.913, "energy_above_hull_meV_per_atom": 0, "band_gap_eV": 1.11, "gap_is_direct": true, "least_direct_gap_eV": 1.11, "density_g_per_cm3": 4.76, "volume_Å3_per_atom": 10.02, "magnetic_order": "antiferromagnetic", "kind_of_order_is_decided_in_this_method": true, "net_moment_μB_per_formula_unit": 0.0, "dimensions_of_bonding": 3, "is_polar": false, "nearest_neighbours_Å": {"B–O": 1.37, "Fe–O": 1.96}, "neighbours": {"Fe1": "6 O (2 at 2.05 and 4 at 2.15 Å) and 2 Fe at 2.80 Å [FeO₆ octahedron, angles 84 to 96°]", "Fe2 and Fe4": "6 O at 1.96 to 2.22 Å [FeO₆ octahedron, uneven bonds, angles 80 to 101°]", "Fe3": "6 O (2 at 2.03, 2 at 2.06 and 2 at 2.07 Å) and 1 Fe at 2.80 Å [FeO₆ octahedron, angles 82 to 99°]", "B": "3 O (1 at 1.37 and 2 at 1.38 Å)", "O1, O2 and O3": "1 B at 1.37 to 1.38 Å and 3 Fe at 2.05 to 2.22 Å", "O4": "5 Fe (2 at 2.06, 1 at 2.09 and 2 at 2.15 Å)", "O5": "4 Fe (1 at 1.96, 1 at 2.02 and 2 at 2.03 Å)"}, "lowest_mixture_of_other_formulas": [{"formula": "Fe2O(BO3)", "space_group": "P2_1/c", "share_of_atoms": 0.778, "formation_energy_eV_per_atom": -2.018, "structure_is_from": "the Materials Project"}, {"formula": "Fe3O4", "space_group": "Imma", "share_of_atoms": 0.194, "formation_energy_eV_per_atom": -1.65, "structure_is_from": "the Materials Project"}, {"formula": "Fe", "share_of_atoms": 0.028}], "energy_above_that_mixture_meV_per_atom": -23}, "measured": ["Measured at an unlisted temperature: a = 9.463 Å, b = 12.305 Å and c = 3.073 Å (American Mineralogist 68, 827, 1983; COD 9000890). The relaxed volume is 0.8% larger. In the measured cell, the relaxed fractional coordinates put every atom within 0.07 Å of its measured place.", "Measured: density 4.7 g/cm³ (paigeite).", "Measured: volume 9.94 Å³/atom (diffraction).", "Measured: volume 10.14 Å³/atom (diffraction)."], "notes_on_the_results": {"notes": ["Through its 6 O, each Fe shares edges with 6 to 8 Fe, and corners with 2 to 4 Fe (Fe–O–Fe 116 to 162°) and 2 to 4 B. Through its 3 O, B shares corners with 9 Fe.", "Another structure of this formula, one from the Materials Project in space group P2/m, lies 6 meV per atom above the crystal.", "The relaxed crystal is itself among the listed phases, one from the Materials Project, and the Materials Project or the COD lists a sample in its space group.", "The lowest calculated mixture of competing phases rests on the fitted energy of Fe, with which that metal's compounds are usually off by 0.1 eV for each of its atoms, and seldom by over 0.3. Alloys and other metal-rich compounds of Fe are left out in r²SCAN+U, and one of them might lower the mixture.", "In its magnetic order, a distortion shifts atoms by up to 0.03 Å, which is averaged out in the structure that is given. Before that averaging, Fe3 has 6 O at 2.01 to 2.07 Å.", "Occupations of the d shells' natural orbitals, out of 1 for each spin, with U = 2.5 eV on Fe: Fe1, majority 1.00 × 3, 0.99 × 2 and minority 0.87, 0.15, 0.11, 0.04 × 2; Fe2, majority 1.00 × 3, 0.99 × 2 and minority 0.99, 0.14, 0.07, 0.04, 0.03; Fe3, majority 1.00 × 3, 0.99 × 2 and minority 0.27, 0.25, 0.14, 0.08, 0.07; Fe4, majority 1.00 × 3, 0.99, 0.98 and minority 0.99, 0.14, 0.07, 0.04 × 2.", "The electrons with a U may settle in several states, and this is the lowest that a search found in this cell."]}, "run_times": {"relaxation_and_ground_state": ["The learned potential PET-OMat, first guess at the structure, which DFT may not use (36 atoms): 9 s on 4 vCPUs (Intel Xeon).", "r²SCAN+U single point, 6 runs (36 atoms): from 37 s (60 k-points, light settings) to 95 s (24 k-points, spin-polarised) on 4 vCPUs, summing to 6.6 min.", "r²SCAN+U single point, 75 runs (spin-polarised): from 16 s (36 atoms, 60 k-points, light settings) to 2.8 min (72 atoms, 48 k-points) on 16 vCPUs (AMD EPYC), summing to 51 min.", "r²SCAN+U search for the lowest filling of the orbitals, 3 runs (spin-polarised, light settings): from 3.6 min (72 atoms, 4 k-points) to 17 min (36 atoms, 10 k-points) on 4 vCPUs (AMD EPYC), summing to 36 min.", "r²SCAN+U relaxation, 5 runs (spin-polarised): from 53 s (36 atoms, 60 k-points, 7 steps) to 3.7 min (36 atoms, 60 k-points, 9 steps) on 16 vCPUs (AMD EPYC), summing to 9.2 min.", "r²SCAN+U single point with band energies, 2 runs (72 atoms, 48 k-points, spin-polarised): 2.3 min (bands at 4 k-points) and 3.7 min (bands at 54 k-points) on 16 vCPUs (AMD EPYC).", "Together these used 20 vCPU-hours."]}}